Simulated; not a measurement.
{"formula": "Gd3ScO6", "space_group": "Cmc2_1", "property": "effective masses", "method": {"name": "r²SCAN without spin–orbit coupling or phonons, as the bare bands' conductivity masses, averaged over each edge's carriers at 300 K", "program": "The DFT code and BoltzTraP2 26.3.1", "known_error": "We have no test on magnets or on bands as narrow as its electrons', whose masses depend strongly on the functional, and whose real carriers often hop as small polarons."}, "notes": ["A carrier's mass is the harmonic mean over directions.", "The distance to the next band is the least at one k-point, among the states within 0.1 eV of the edge.", "Spin–orbit coupling on its heavy atoms can change the masses markedly.", "The moments are held in their order, which a real crystal may have lost at 300 K. Another order, even of nearly the same energy, can halve or double a heavy mass.", "Coordinates of k are in the reciprocal axes of the conventional cell.", "The remaining notes are on the crystal's structure and ground state.", "The gap in r²SCAN is typically 20 to 30% too narrow, by our tests.", "r²SCAN can choose the wrong magnetic order, or give one to a crystal that really has none."], "caution": "Some of these results are doubtful; see the notes after them.", "structure": {"cell": {"a": 9.063, "b": 11.091, "c": 5.597}, "sites": [["Gd", "4a", 0, 0.1033, 0], ["Gd", "8b", 0.1993, 0.3877, 0.0514], ["Sc", "4a", 0, 0.3392, 0.5671], ["O", "4a", 0, 0.2777, 0.2264], ["O", "4a", 0, 0.4827, 0.8234], ["O", "8b", 0.1548, 0.25, 0.7412], ["O", "8b", 0.1599, 0.0135, 0.2743]], "relaxed_in": "r²SCAN", "starting_structure": "a calculated one from the Open Quantum Materials Database"}, "values": {"electron_mass_mₑ": 4.3, "electron_masses_by_direction_mₑ": {"along b": 3.4, "along c": 3.9, "along a": 6.8}, "electron_density_of_states_mass_mₑ": 4.8, "effective_density_of_conduction_states_at_300_K_per_cm3": 2.6e+20, "conduction_bottom_at": "zone-boundary point k = (0, 1, 0)", "distance_to_the_next_conduction_band_of_its_spin_eV": 0.37, "hole_mass_mₑ": 3.0, "hole_masses_by_direction_mₑ": {"along c": 1.3, "along b": 8.2, "along a": 8.9}, "hole_density_of_states_mass_mₑ": 4.7, "effective_density_of_valence_states_at_300_K_per_cm3": 2.5e+20, "valence_top_at": "zone-boundary point k = (0, 1, 0)", "distance_to_the_next_valence_band_of_its_spin_eV": 0.0}, "ground_state": {"method": "r²SCAN", "program": "dft", "energy_above_hull_meV_per_atom": 58, "magnetic_order": "antiferromagnetic", "kind_of_order_is_decided_in_this_method": false}, "notes_on_the_results": {"notes": ["The conduction bottom may be gadolinium's empty 4f level, as it chiefly was in 13 of the 29 crystals with Gd and a gap over 4 eV whose edges we analysed. The electrons' masses then depend strongly on where that level falls, and in one repeat a second code's was nearly three times as heavy.", "The remaining notes are on the crystal's structure and ground state.", "The crystal lies 58 meV per atom above another structure of this formula, one built by analogy with a form of Ho₃ScO₆, in space group R-3.", "The magnetic order is undecided, since the lowest states are too close to rank with confidence.", "The gap depends on the order: in r²SCAN and on the same k-points, another state, with a net moment of 7.0 μB per formula unit, has a gap that is 0.08 eV narrower."]}, "run_times": {"this_property": ["r²SCAN single point with band energies, 6 runs (20 atoms, 128 k-points, spin-polarised): from 47 s (bands at 1 k-point) to 2.4 min (bands at 320 k-points) on 16 vCPUs (AMD EPYC), summing to 9.6 min.", "BoltzTraP2, band interpolation and Boltzmann transport (20 atoms, 16 bands, 429 irreducible k-points): 9 s on 4 vCPUs (AMD EPYC).", "Together these used 2.6 vCPU-hours."]}}